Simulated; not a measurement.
{"formula": "Gd3MnAlS7", "space_group": "P6_3", "property": "magnetic ordering temperature, exchange couplings and magnons", "method": {"name": "r²SCAN linear response, with a classical Monte Carlo", "program": "The DFT code and UppASD 6.0.2", "known_error": "On insulators it came within a fifth of the measured ordering temperature for 10 of 16 in our first test, but within a quarter for only 3 of 11 in a second, where it gave 0.5 to 5 times the measured one."}, "notes": ["These values belong to the calculated collinear order, which may well not be the real one, and another order would have others.", "The spins are turned slightly, with all the electrons free to relax, and the energy is mapped on E = −Σ J e·e over pairs of unit vectors, so a positive J favours parallel spins.", "The response is on a k-mesh of 30 points, with 492 empty bands and a smearing of 0.05 eV.", "The model leaves out anisotropy, which can hold a collinear order against a small gain.", "The Curie–Weiss temperature is much rougher than an ordering temperature, and can have the wrong sign where couplings compete.", "The spins' sizes are as the DFT code shares out the whole cell's spin among its atoms, which gives them much of what they induce around them.", "A coupling's neighbours are the number of such pairs that an atom of its first site has, on average.", "For Cr, Mn, Fe and Ni, r²SCAN's couplings are about 1.1 to 1.7 times too strong (judging by Alaei et al., arXiv:2504.15764). Classical spins order too low, which partly hides that in the temperature.", "The remaining notes are on the crystal's structure and ground state.", "r²SCAN can choose the wrong magnetic order, or give one to a crystal that really has none."], "caution": "Some of these results are doubtful; see the notes after them.", "structure": {"cell": {"a": 9.764, "c": 6.155}, "sites": [["Gd", "6c", 0.1512, 0.3791, 0], ["Mn", "2a", 0, 0, 0.3169], ["Al", "2b", "1/3", "2/3", 0.423], ["S", "2b", "1/3", "2/3", 0.7856], ["S", "6c", 0.1016, 0.2407, 0.582], ["S", "6c", 0.0941, 0.5732, 0.27]], "relaxed_in": "r²SCAN", "starting_structure": "a calculated one from the Materials Project"}, "values": {"neel_temperature_K": null, "mean_field_temperature_K": 374, "curie_weiss_temperature_K": -69, "model_keeps_the_order": false, "magnon_bandwidth_meV": null, "mean_spins_as_shares_of_the_whole_spin_μB": {"Gd": 6.99, "Mn": 4.76}, "chief_couplings": [{"pair": "Mn–Mn", "distance_Å": 3.08, "neighbours": 2, "spins": "opposed", "J_meV": -48.3}, {"pair": "Gd–Mn", "distance_Å": 3.42, "neighbours": 1, "spins": "opposed", "J_meV": -5.4}, {"pair": "Gd–Mn", "distance_Å": 3.77, "neighbours": 1, "spins": "parallel", "J_meV": -2.5}, {"pair": "Gd–Mn", "distance_Å": 5.3, "neighbours": 1, "spins": "parallel", "J_meV": 4.2}, {"pair": "Gd–Mn", "distance_Å": 8.55, "neighbours": 1, "spins": "33% opposed", "J_meV": 0.32}, {"pair": "Gd–Gd", "distance_Å": 4.46, "neighbours": 2, "spins": "opposed", "J_meV": 0.18}, {"pair": "Gd–Gd", "distance_Å": 4.46, "neighbours": 2, "spins": "opposed", "J_meV": 0.02}, {"pair": "Gd–Gd", "distance_Å": 5.59, "neighbours": 2, "spins": "parallel", "J_meV": -0.6}]}, "ground_state": {"method": "r²SCAN", "program": "dft", "energy_above_hull_meV_per_atom": 2, "magnetic_order": "antiferromagnetic"}, "notes_on_the_results": {"notes": ["In this calculation it is an insulator.", "All of one atom's couplings add up to: Gd +5.25, Mn +116 meV. In such a sum each counts as positive where it favours this order. The model fades them out between 7 and 14 Å, and each sum is of the faded ones, though the chief couplings are given whole. In the model, parallel spins lie 32 meV per spin above this order, with the structure held.", "Cooled in UppASD, the model ends in a spiral or canted state, 0.05 meV per spin below this order. That gain is 0.3% of the cooled state's energy. In that state the Gd–Mn pairs at 8.55 Å that are opposed in this order have a mean cosine of +0.48, and the Gd–Mn pairs at 8.55 Å that are parallel in this order have a mean cosine of +0.48.", "In a classical Monte Carlo (UppASD) the cooled state orders at 28 K, against 374 K in mean field. Since that state isn't the collinear order that was calculated, only the mean-field figure, which is nearly the same for both, is given as a value. Many other orders have almost the same energy, and the order in which the simulated sample began may only be frozen in, so the Monte Carlo's figure is an upper bound.", "With the same couplings, quantum spins that all had one S would have mean-field and Curie–Weiss temperatures (S + 1)/S times as large as these classical ones. But the model's moments differ in size, and if the real spins do too, no such factor holds.", "The remaining notes are on the crystal's structure and ground state.", "Without a U, the gap in r²SCAN of a compound with moments on an open d shell can be several times too narrow."]}, "run_times": {"this_property": ["r²SCAN single point (48 atoms, 18 k-points, spin-polarised, light settings): 21 s on 16 vCPUs (AMD EPYC).", "r²SCAN single point with exchange couplings (48 atoms, 30 k-points, spin-polarised): 22 min on 32 vCPUs (AMD EPYC).", "UppASD, classical Heisenberg Monte Carlo temperature scan with the model's ground state and spin waves (16 spins and 1,444 couplings per cell, supercells of some thousands of spins): 84 s on 16 vCPUs (AMD EPYC).", "Together these used 12 vCPU-hours."]}}